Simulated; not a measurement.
{"material": "amorphous SiO₂/largely crystalline HfO₂ with an oxide layer of 50% Po and 50% Y, at 3.6×10¹⁴ cations/cm²", "family": "thinner and thicker dipole layers between amorphous silica and largely crystalline hafnia", "design": {"dopant": "Y", "codopant": "Po", "share": 50, "cations": 4}, "added_cations_1e14_per_cm2": {"Po": 1.81, "Y": 1.81}, "method": "Learned potentials made this structure. NEP89 quenched the two films, and PET-MAD relaxed them, and then, with every mass set to 25 u, melted the middle of the stack at 5000 K, held it at 3200 K for 4.5 ps, cooled it to 1400 K in 9 ps and then to 100 K, and relaxed it. r²SCAN at 500 eV (PAW, Γ point, dipole correction) then relaxed it for up to 12 steps, towards 0.12 eV/Å. Atoms tagged 0 stayed where the potentials put them, and those tagged 2 moved as one body. The undoped stacks' and crystalline oxides' values were calculated beforehand in the DFT code, with the same PAW files. A threshold shift is the vacuum step of a blank, which is the same stack with a layer of HfO₂, less this stack's. The blank's layer has as many cations as this one. What HSE06 adds to the blank is taken from a blank with eight. No cell was tested for whether bonds still join the silica to the hafnia.", "check_against_measurements": "At this dose the method failed its check. With La, Al and Y, mean shifts from the blank were 0.165 V off, where predicting no shift gives 0.166, though the three came out in the measured order. From the stack with no layer, which wasn't the check's zero, they were 0.05 V off. The measured values were interpolated or scaled from other doses, and the other elements and quantities are unchecked at this one. No measured shift was compared for Po. Measured with Y alone, in other stacks: −0.14 V for 0.1 nm of its oxide, and −0.22 V for 0.7 nm (Zheng et al., IEEE Transactions on Electron Devices, 2022).", "limits": "There is no silicon channel, gate metal or fixed charge, and the layer was put at the interface by hand. The potentials have no explicit long-range electrostatics. PET-MAD's energies favour large dipoles more than r²SCAN's do, so it probably exaggerates differences between layers. The slab's free faces can set its gap. The melt's height is fixed by an assumed volume for each oxide, which the added thickness mostly repeats.", "note": "This is one small glass. Its step scatters from glass to glass by 0.6 to 1.2 V, depending on the layer, so only the mean of many is a prediction. A state's shares are as the DFT code divides it among the atoms, and another division would give other shares.", "zero_of_the_shifts": "The blank only adds HfO₂ to HfO₂, which should shift nothing, yet its vacuum step lies 0.21 ± 0.05 V from that of the stack with no layer, for an unknown cause. So the zero of these shifts is unsure by about that much, and those from the blank were mostly more negative than the measured ones.", "threshold_shift_of_all_cells_V": {"mean": -0.517, "standard_error": 0.073, "cells": 127, "mean_from_the_stack_with_no_layer": -0.297}, "r2SCAN": {"vacuum_step_hafnia_less_silica_eV": -1.23, "slab_gap_eV": 3.161, "highest_filled_state_shares": {"Si": 0.04, "O": 0.95, "Hf": 0.0, "Y": 0.01, "Po": 0.0}, "lowest_empty_state_shares": {"Si": 0.03, "O": 0.47, "Hf": 0.01, "Y": 0.0, "Po": 0.5}, "threshold_shift_V": -0.091, "largest_force_left_eV_per_angstrom": 0.056, "dopants": {"Po": {"effective_coordination_number": 3.34, "oxygen_bond_angstrom": 2.037, "share_of_its_oxygens_on_Si": 0.57, "share_of_its_oxygens_on_Hf": 0.43}, "Y": {"effective_coordination_number": 4.26, "oxygen_bond_angstrom": 2.197, "share_of_its_oxygens_on_Si": 0.8, "share_of_its_oxygens_on_Hf": 0.4}}, "Si_O_Si_bridges": 39, "oxygens_on_one_Si": 19, "O_O_bonds": 0}, "structure_from_the_learned_potentials": {"cell_angstrom": [10.5, 10.5, 28.0], "elements": "Si Si O O O O Si Si O Si Si Si O O Si O O O O O Si Si Si O Si Si O O Si Si O Si O O O O O Si Si O O O O O O O O O O O Si O Si O O O Si O O O Si O O O O O O O O Si Si O O O O O Hf Hf Hf O O O Hf O O O O O Hf O Hf O Hf O O O O Hf O O Hf O Hf Hf Hf O O Hf Hf O Hf O O O O O Hf O O O O O Hf Hf Hf O Hf O Hf O O O O O O Hf O O O O O Hf O Hf Y O Po Po O O O Y O O O", "tags": "11101110100010000010101010011111000100001110011001001010010111100110010111211111121212222121212112221222111211222212111221212112221111222222112111111111111", "positions_angstrom": [[5.407, 5.594, 14.753], [8.072, 1.098, 9.175], [1.972, 5.793, 9.582], [2.651, 1.291, 7.192], [2.558, 0.957, 14.957], [3.233, 9.044, 11.047], [3.479, 1.632, 13.756], [8.625, 1.405, 6.083], [4.978, 5.062, 13.264], [2.862, 2.906, 7.123], [1.826, 6.92, 8.476], [10.411, 3.842, 6.033], [2.534, 2.847, 13.264], [6.499, 3.457, 7.356], [7.624, 4.631, 7.4], [4.256, 3.054, 6.201], [7.015, 5.874, 6.576], [8.949, 10.359, 5.66], [7.55, 8.104, 10.177], [7.37, 8.236, 5.534], [6.692, 8.072, 11.583], [3.783, 0.12, 7.23], [3.354, 7.971, 14.693], [3.461, 9.398, 6.199], [4.25, 9.63, 12.166], [7.291, 8.768, 8.741], [8.755, 1.414, 7.726], [9.585, 0.938, 16.34], [0.615, 7.348, 15.551], [7.78, 3.913, 10.274], [1.681, 3.437, 10.715], [8.713, 1.476, 15.023], [2.096, 7.242, 5.329], [6.136, 8.044, 7.851], [7.091, 1.838, 5.597], [4.006, 4.811, 10.82], [9.135, 4.276, 6.946], [0.604, 6.722, 5.817], [6.324, 7.329, 6.387], [3.176, 3.6, 8.581], [4.988, 4.492, 15.872], [3.03, 9.018, 15.839], [7.344, 2.402, 9.74], [7.843, 4.937, 8.964], [9.776, 2.42, 5.451], [5.772, 9.435, 11.67], [1.556, 8.368, 9.169], [1.421, 3.504, 6.616], [3.222, 7.095, 7.652], [9.122, 3.788, 11.096], [3.409, 7.758, 6.174], [8.639, 8.682, 7.782], [5.299, 5.258, 11.663], [4.869, 7.239, 5.665], [4.845, 2.046, 14.479], [10.0, 7.893, 5.552], [8.78, 8.806, 6.133], [1.44, 0.185, 10.019], [7.026, 10.352, 8.988], [6.564, 4.386, 11.237], [2.692, 4.359, 9.951], [5.644, 6.838, 11.48], [10.482, 8.879, 14.89], [5.224, 0.85, 7.005], [3.758, 9.966, 8.691], [3.84, 0.652, 12.514], [1.87, 7.309, 14.368], [0.204, 5.249, 5.196], [0.657, 6.54, 7.434], [2.572, 9.549, 9.684], [5.748, 2.313, 6.484], [9.22, 0.749, 10.345], [0.612, 0.166, 12.665], [6.356, 2.686, 19.248], [7.889, 2.526, 22.798], [3.663, 0.226, 18.147], [0.633, 0.263, 14.915], [8.437, 3.868, 18.868], [6.03, 7.786, 18.381], [0.906, 6.116, 19.143], [0.854, 7.97, 17.093], [2.639, 6.031, 22.792], [10.088, 7.739, 18.738], [10.331, 2.529, 22.741], [7.811, 2.788, 15.109], [7.891, 6.025, 22.793], [2.632, 9.53, 22.796], [10.284, 7.782, 20.785], [9.036, 7.778, 22.371], [1.914, 3.373, 16.127], [6.449, 9.526, 21.271], [1.282, 0.236, 16.99], [9.036, 0.775, 22.373], [8.983, 2.078, 18.854], [7.562, 4.273, 20.982], [4.149, 7.852, 18.034], [3.225, 4.827, 18.323], [3.783, 0.777, 22.371], [5.035, 0.776, 20.786], [7.564, 0.774, 20.985], [2.591, 1.796, 17.164], [5.035, 7.775, 20.784], [3.783, 7.779, 22.368], [3.785, 4.278, 22.373], [10.148, 0.534, 18.365], [8.593, 6.458, 18.462], [8.038, 0.14, 14.445], [1.199, 6.031, 21.265], [6.016, 2.66, 15.899], [7.03, 4.202, 17.396], [6.449, 6.025, 21.27], [7.563, 7.777, 20.983], [5.035, 4.276, 20.788], [10.286, 0.777, 20.785], [7.747, 8.036, 12.77], [10.332, 6.03, 22.738], [2.596, 9.026, 17.764], [4.492, 2.536, 17.546], [1.409, 2.535, 18.627], [2.313, 7.781, 20.977], [2.314, 0.78, 20.98], [6.326, 9.596, 19.145], [6.448, 2.523, 21.271], [1.28, 4.628, 17.819], [1.196, 9.53, 21.266], [0.496, 4.632, 13.563], [5.544, 0.878, 18.555], [10.327, 9.53, 22.741], [1.2, 2.529, 21.268], [2.638, 2.53, 22.797], [1.257, 5.792, 16.125], [4.002, 8.716, 13.447], [9.693, 4.42, 17.434], [10.062, 1.832, 14.14], [5.074, 9.526, 22.739], [9.036, 4.274, 22.369], [5.08, 2.526, 22.745], [5.082, 6.03, 22.744], [7.884, 9.526, 22.804], [2.314, 4.279, 20.982], [6.121, 5.937, 19.171], [5.038, 4.318, 18.561], [10.286, 4.275, 20.783], [8.159, 5.8, 16.531], [8.129, 8.547, 14.782], [9.549, 6.768, 15.478], [2.22, 4.664, 14.465], [10.419, 9.757, 11.057], [6.462, 0.966, 16.867], [4.451, 6.865, 15.107], [7.068, 7.636, 16.687], [0.248, 2.962, 12.159], [1.087, 9.461, 19.186], [9.075, 9.43, 18.386], [6.99, 5.852, 14.856]]}, "structure_after_r2SCAN": {"cell_angstrom": [10.5, 10.5, 28.0], "elements": "Si Si O O O O Si Si O Si Si Si O O Si O O O O O Si Si Si O Si Si O O Si Si O Si O O O O O Si Si O O O O O O O O O O O Si O Si O O O Si O O O Si O O O O O O O O Si Si O O O O O Hf Hf Hf O O O Hf O O O O O Hf O Hf O Hf O O O O Hf O O Hf O Hf Hf Hf O O Hf Hf O Hf O O O O O Hf O O O O O Hf Hf Hf O Hf O Hf O O O O O O Hf O O O O O Hf O Hf Y O Po Po O O O Y O O O", "tags": "11101110100010000010101010011111000100001110011001001010010111100110010111211111121212222121212112221222111211222212111221212112221111222222112111111111111", "positions_angstrom": [[5.293, 5.512, 14.719], [8.065, 1.101, 9.172], [1.962, 5.792, 9.578], [2.651, 1.291, 7.192], [2.473, 0.904, 14.951], [3.173, 8.978, 11.015], [3.413, 1.562, 13.756], [8.625, 1.405, 6.083], [4.891, 5.042, 13.21], [2.862, 2.906, 7.123], [1.826, 6.92, 8.476], [10.411, 3.842, 6.033], [2.512, 2.808, 13.27], [6.499, 3.457, 7.356], [7.624, 4.631, 7.4], [4.256, 3.054, 6.201], [7.015, 5.874, 6.576], [8.949, 10.359, 5.66], [7.537, 8.123, 10.188], [7.37, 8.236, 5.534], [6.643, 8.054, 11.574], [3.783, 0.12, 7.23], [3.246, 7.887, 14.673], [3.461, 9.398, 6.199], [4.168, 9.549, 12.158], [7.291, 8.768, 8.741], [8.755, 1.414, 7.726], [9.526, 0.932, 16.327], [0.513, 7.262, 15.546], [7.76, 3.908, 10.265], [1.65, 3.436, 10.71], [8.664, 1.454, 14.998], [2.096, 7.242, 5.329], [6.136, 8.044, 7.851], [7.091, 1.838, 5.597], [3.984, 4.792, 10.788], [9.135, 4.276, 6.946], [0.604, 6.722, 5.817], [6.324, 7.329, 6.387], [3.176, 3.6, 8.581], [4.832, 4.377, 15.778], [2.924, 8.954, 15.802], [7.328, 2.402, 9.725], [7.843, 4.937, 8.964], [9.776, 2.42, 5.451], [5.696, 9.398, 11.667], [1.528, 8.378, 9.126], [1.421, 3.504, 6.616], [3.222, 7.095, 7.652], [9.104, 3.786, 11.081], [3.409, 7.758, 6.174], [8.639, 8.682, 7.782], [5.266, 5.241, 11.63], [4.869, 7.239, 5.665], [4.807, 1.919, 14.453], [10.0, 7.893, 5.552], [8.78, 8.806, 6.133], [1.418, 0.177, 10.018], [7.026, 10.352, 8.988], [6.538, 4.368, 11.224], [2.666, 4.349, 9.943], [5.613, 6.814, 11.428], [10.404, 8.81, 14.898], [5.224, 0.85, 7.005], [3.758, 9.966, 8.691], [3.723, 0.553, 12.522], [1.769, 7.212, 14.362], [0.204, 5.249, 5.196], [0.657, 6.54, 7.434], [2.548, 9.546, 9.661], [5.748, 2.313, 6.484], [9.214, 0.736, 10.333], [0.554, 0.087, 12.648], [6.226, 2.606, 19.231], [7.727, 2.444, 22.782], [3.547, 0.154, 18.122], [0.55, 0.192, 14.894], [8.276, 3.782, 18.868], [5.953, 7.71, 18.357], [0.759, 6.032, 19.123], [0.756, 7.89, 17.082], [2.477, 5.948, 22.775], [9.969, 7.68, 18.715], [10.169, 2.446, 22.725], [7.734, 2.746, 15.112], [7.729, 5.942, 22.777], [2.47, 9.447, 22.779], [10.123, 7.699, 20.768], [8.874, 7.696, 22.354], [1.78, 3.291, 16.114], [6.287, 9.443, 21.254], [1.192, 0.149, 16.97], [8.874, 0.693, 22.357], [8.865, 2.016, 18.844], [7.4, 4.19, 20.965], [4.072, 7.81, 17.993], [3.088, 4.735, 18.282], [3.621, 0.695, 22.355], [4.873, 0.694, 20.77], [7.402, 0.691, 20.968], [2.483, 1.719, 17.146], [4.874, 7.693, 20.768], [3.621, 7.696, 22.352], [3.623, 4.196, 22.356], [10.054, 0.479, 18.344], [8.447, 6.431, 18.427], [8.02, 0.099, 14.426], [1.037, 5.948, 21.248], [5.93, 2.59, 15.892], [6.874, 4.137, 17.368], [6.287, 5.942, 21.253], [7.401, 7.695, 20.966], [4.873, 4.194, 20.772], [10.124, 0.695, 20.769], [7.665, 8.011, 12.785], [10.17, 5.948, 22.722], [2.494, 8.951, 17.734], [4.383, 2.465, 17.519], [1.267, 2.441, 18.602], [2.151, 7.699, 20.96], [2.152, 0.698, 20.963], [6.203, 9.519, 19.128], [6.286, 2.441, 21.255], [1.131, 4.542, 17.814], [1.034, 9.448, 21.249], [0.428, 4.578, 13.553], [5.425, 0.792, 18.534], [10.165, 9.448, 22.724], [1.038, 2.447, 21.251], [2.476, 2.447, 22.78], [1.151, 5.709, 16.122], [3.908, 8.593, 13.409], [9.538, 4.361, 17.439], [10.012, 1.795, 14.115], [4.912, 9.443, 22.722], [8.874, 4.192, 22.352], [4.918, 2.443, 22.728], [4.92, 5.947, 22.728], [7.722, 9.444, 22.787], [2.152, 4.197, 20.965], [5.978, 5.858, 19.151], [4.896, 4.238, 18.572], [10.124, 4.193, 20.766], [8.044, 5.716, 16.504], [8.057, 8.508, 14.788], [9.445, 6.697, 15.47], [2.125, 4.583, 14.481], [10.4, 9.756, 11.011], [6.358, 0.891, 16.857], [4.327, 6.77, 15.1], [6.95, 7.566, 16.646], [0.204, 2.934, 12.142], [0.971, 9.382, 19.166], [8.976, 9.379, 18.333], [6.873, 5.755, 14.843]]}, "run_times": ["melt and quench of 2 cells with the learned potential PET-MAD, 64 runs (155 atoms): 2,011 to 4,575 s each on 4 vCPUs (AMD EPYC, Intel Xeon).", "r²SCAN relaxation, 128 runs (155 atoms): 317 to 1,698 s each on 16 vCPUs (AMD EPYC, Intel Xeon).", "HSE06 single point, 4 runs (155 atoms): 602 to 861 s each on 16 vCPUs (AMD EPYC)."]}